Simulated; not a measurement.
{"formula": "CuMg4O5", "space_group": "I4/mmm", "property": "relaxed structure and formation energy", "method": {"name": "r²SCAN", "program": "dft", "known_error": "On oxides and halides in our tests, it missed measured formation enthalpies by 0.07 eV per atom and volumes by 1% on average. Its competing phases and elements may have used any of our builds. Put on one zero, their energies agreed within 0.13 meV per atom in nine of ten, but about one magnetic run in fifty ended in another state."}, "notes": ["A learned potential took the relaxation's first steps, and DFT finished it. No distortion of lower symmetry was looked for, except any that an order of spins or orbitals brings, so the crystal may be unstable against one.", "The hull is built from a list of measured and predicted phases of these elements, in the same method. Most of those were relaxed by a learned potential and then loosely by DFT, which in a few left the potential's cell as it was.", "In our tests the cohesive energies of 22 transition metals missed by 0.4 eV per atom on average, and a compound carries its elements' errors in proportion.", "The states at the Fermi level are averaged over about 0.1 eV.", "A label such as Mg1 counts that element's sites, in the structure's order.", "The formation energy is relative to fcc Cu, hcp Mg and O₂ molecules.", "The relaxed crystal is itself among the listed phases, one from the Materials Project.", "Without a U, r²SCAN can turn an insulating oxide or halide with moments into a metal.", "r²SCAN can give a metal moments that are too large, or that the real one lacks, and can choose the wrong order."], "caution": "Some of these results are doubtful; see the notes after them.", "structure": {"cell": {"a": 2.984, "c": 20.876}, "sites": [["Cu", "2a", 0, 0, 0], ["Mg", "4e", 0, 0, 0.1999], ["Mg", "4e", 0, 0, 0.4019], ["O", "2b", 0, 0, 0.5], ["O", "4e", 0, 0, 0.0997], ["O", "4e", 0, 0, 0.3004]], "relaxed_in": "r²SCAN", "before_relaxation": {"source": "a calculated one from the Materials Project", "space_group": "I4/mmm", "cell": {"a": 3.008, "c": 21.255}, "sites": [["Cu", "2a", 0, 0, 0], ["Mg", "4e", 0, 0, 0.2003], ["Mg", "4e", 0, 0, 0.4011], ["O", "2b", 0, 0, 0.5], ["O", "4e", 0, 0, 0.1008], ["O", "4e", 0, 0, 0.3001]]}}, "values": {"formation_energy_eV_per_atom": -2.494, "energy_above_hull_meV_per_atom": 38, "cohesive_energy_eV_per_atom": 4.99, "band_gap_eV": 0.0, "states_at_fermi_level_per_eV_per_atom": 0.09, "unenhanced_sommerfeld_coefficient_mJ_per_K2_per_mol_of_atoms": 0.21, "density_g_per_cm3": 4.3, "volume_Å3_per_atom": 9.29, "magnetic_order": "ferromagnetic", "kind_of_order_is_decided_in_this_method": false, "net_moment_μB_per_formula_unit": 1.0, "dimensions_of_bonding": 3, "is_polar": false, "nearest_neighbours_Å": {"Mg–O": 2.05, "Cu–O": 2.08}, "neighbours": {"Cu": "6 O (2 at 2.08 and 4 at 2.11 Å) [CuO₆ octahedron]", "Mg1": "6 O (1 at 2.09, 1 at 2.10 and 4 at 2.11 Å) [MgO₆ octahedron]", "Mg2": "6 O (1 at 2.05, 4 at 2.11 and 1 at 2.12 Å) [MgO₆ octahedron]", "O1": "2 Mg at 2.05 Å and 4 Cu at 2.11 Å", "O2": "1 Cu at 2.08 Å and 5 Mg (1 at 2.09 and 4 at 2.11 Å)", "O3": "6 Mg (1 at 2.10, 4 at 2.11 and 1 at 2.12 Å)"}, "shortest_distances_of_other_pairs_Å": {"Cu–Mg": 2.94, "Mg–Mg": 2.97, "Cu–Cu": 2.98}, "lowest_mixture_of_other_formulas": [{"formula": "MgO", "space_group": "Fm-3m", "share_of_atoms": 0.8, "formation_energy_eV_per_atom": -2.973, "structure_is_from": "the Materials Project"}, {"formula": "CuO", "space_group": "C2/c", "share_of_atoms": 0.2, "formation_energy_eV_per_atom": -0.771, "structure_is_from": "the Materials Project"}], "energy_above_that_mixture_meV_per_atom": 38}, "notes_on_the_results": {"notes": ["Through its 6 O, Cu shares edges with 4 Cu and 8 Mg, and corners with 4 Cu (Cu–O–Cu 180°) and 2 Mg. Through its 6 O, Mg1 shares edges with 12 Mg, and corners with 1 Cu and 5 Mg (Mg–O–Mg 180°). Through its 6 O, Mg2 shares edges with 4 Cu and 8 Mg, and corners with 6 Mg (Mg–O–Mg 178 to 180°).", "Learned potentials relaxed some other structures of this formula and put them higher, and DFT didn't calculate them, so one may still be lower. The nearest is in space group Immm, and is estimated to lie about 10 meV per atom higher.", "The magnetic order is undecided, since the lowest states are too close to rank with confidence.", "The Cu ions lie on a symmetry axis and, by a rough count from the net moment, may have their d level partly filled, and no run started from a Jahn–Teller distortion that alternates from ion to ion. So r²SCAN could have missed a gap that needs such a distortion, or an order of the orbitals or charges.", "Its electrons could fill whole bands, but these overlap the next by at least 1.25 eV."]}, "run_times": {"relaxation_and_ground_state": ["The learned potential PET-MAD, first guess at the structure, which DFT may not use (10 atoms): 10 s on 4 vCPUs (Intel Xeon).", "r²SCAN single point, 7 runs: from 4 s (10 atoms, 288 k-points, light settings) to 11 s (10 atoms, 512 k-points, spin-polarised, light settings) on 4 vCPUs (AMD EPYC), summing to 49 s.", "r²SCAN single point, 7 runs (spin-polarised): from 5 s (20 atoms, 144 k-points, light settings) to 17 s (40 atoms, 144 k-points, light settings) on 16 vCPUs (AMD EPYC), summing to 76 s.", "r²SCAN relaxation (10 atoms, 400 k-points, spin-polarised, 6 steps): 10 s on 16 vCPUs (AMD EPYC).", "r²SCAN single point with band energies, 2 runs (10 atoms, 1,152 k-points, spin-polarised): 6 s (bands at 15 k-points) and 11 s (bands at 218 k-points) on 16 vCPUs (AMD EPYC).", "Together these used 31 vCPU-minutes."]}}